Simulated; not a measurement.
{"formula": "Ag3BiCd2O6", "space_group": "C2/m", "property": "point defect", "of": {"defect": "Fe on Bi's site"}, "method": {"name": "r²SCAN supercell at one k-point, searched from several starting structures in PBEsol, relaxed in VASP, given its energies by single points in our DFT code, corrected for its size, and set against HSE06's band edges", "program": "VASP 6.6.1 for the supercells' structures, with our DFT code for their energies, our DFT code for the band edges and the permittivity, and pydefect 0.10.1 for the correction", "known_error": "Twenty-nine levels of Ti to Cu, nearly all in tetrahedral semiconductors, were 0.2 eV from measured ones on average, but both in gaps of over 3.5 eV were 0.8 too high; formation energies were 0.5 eV off for Schottky and Frenkel pairs, nearly all in halides, and a like calculation of neutral oxygen vacancies was 0.8 eV off; those tests had no host whose gap r²SCAN closes. All those tests but the oxygen vacancies' had VASP's energies for the supercells, and not our DFT code's. The cells weren't relaxed again in our DFT code, which would usually change the energies only slightly."}, "notes": ["Charges from +1 to −3 were calculated, in a supercell of 48 atoms whose images lie 9.5 Å apart. There, at one mean-value k-point, away from Γ, VASP relaxed 21 defect structures with PBEsol, and then, with r²SCAN, the best at each charge that the defect held. A relaxation stops, often at its first step in the second functional, once it is predicted to gain under 4 meV more in the first or 8 meV in the second, and that gain is counted. One that runs out of steps may have up to 50 meV left. The size correction (after Kumagai and Oba) uses a static permittivity of 7.0 to 9.0 by axis, from our DFT code's perturbation theory with r²SCAN. That functional gives this crystal next to no gap, so the permittivity is a rough one, from a coarse k-mesh that avoids the points of high symmetry, and with the response to a field in HSE06.", "Where Fe has a partly filled d or f shell, its levels are less sure, since r²SCAN misplaces such a shell.", "The values leave out spin–orbit coupling.", "The remaining notes are on the crystal's structure and ground state.", "r²SCAN puts Cu's and Ag's filled d levels too high, so such a compound's gap is typically 0.8 to 1.5 eV too narrow, and can close."], "caution": "Some of these results are doubtful; see the notes after them.", "structure": {"cell": {"a": 5.834, "b": 10.142, "c": 6.689, "beta": 107.87}, "sites": [["Ag", "2a", 0, 0, 0], ["Ag", "4g", 0, 0.3494, 0], ["Bi", "2d", 0, 0.5, 0.5], ["Cd", "4h", 0, 0.1669, 0.5], ["O", "4i", 0.1289, 0, 0.3252], ["O", "8j", 0.0926, 0.3454, 0.325]], "relaxed_in": "r²SCAN", "starting_structure": "a guess, made by putting other elements into another crystal's structure, and relaxing or resizing it with learned potentials"}, "values": {"host_band_gap_eV": 0.75, "stable_charges": [0], "transition_levels": [], "formation_energy_with_fermi_level_at_valence_band_top_eV": {"+1": 0.97, "0": 0.84}, "formation_energy_with_fermi_level_in_mid_gap_eV": 0.84, "growth_for_these_energies": {"chemical_potentials_from_elements_at_0_K_eV": {"Fe": -3.36, "Bi": -2.37}, "in_equilibrium_with": ["elemental Ag", "solid CdO from the Materials Project", "solid Fe₂O₃ from the Materials Project", "solid Bi₂CdO₄ from the Materials Project"]}, "unpaired_electrons": {"0": 3}}, "ground_state": {"method": "r²SCAN", "program": "our DFT code", "energy_above_hull_meV_per_atom": 0, "magnetic_order": "none"}, "notes_on_the_results": {"notes": ["Aligned by the mean electrostatic potential, HSE06's valence-band top lies 0.64 eV below r²SCAN's, and its conduction-band bottom 0.17 eV above r²SCAN's, whose bands overlap by 0.05 eV with the supercell's settings. Since its bands meet or nearly do, r²SCAN's edges needn't be the same states as HSE06's, so whatever rests on them is rough. Unless it is said below, a deep level stays put while those edges move, so its depth changes by that edge's shift.", "The formation energies and levels are from single points in our DFT code with r²SCAN, at the same k-point, on the structures that VASP relaxed: the perfect cell's and the defect's at charges of +1, 0 and −1. The elements' energies are our DFT code's too, as the chemical potentials are. The structures, the spins and the orbitals that decide which states count are VASP's. So are r²SCAN's own gap and band edges above.", "The defect is neutral at every Fermi level, with no level in the gap. No positive state was found to be stable in the gap (though the crossing (+1/0) lies only 0.13 eV inside the valence band).", "At a charge of 0, with three unpaired electrons and 92% of the atoms' spin on one Fe, it has 6 O at 1.87 to 1.91 Å, where Bi had 6 O at 2.12 Å.", "By these energies the crystal can't form from O₂ at 1000 K and 1 bar (−1.10 eV for O), so the growth that needs the least of that gas is taken, whether or not it is the best.", "With the Fermi level at the valence-band top, the formation energy is 3.93 eV at a charge of −1. By these runs that charge is never stable, and in a larger cell the defect may not keep it.", "At a charge of +1, where it isn't stable, the last carriers may be the band's own, which only so small a cell holds near the defect. Only the nearest neighbours are listed, so longer bonds may be left out."]}, "run_times": {"this_property": ["Our DFT code, r²SCAN single point, 5 runs: from 8 s (12 atoms, 48 k-points) to 39 s (48 atoms, 1 k-point) on 4 vCPUs, summing to 2.2 min.", "Our DFT code, HSE06 single point with band energies, 2 runs (12 atoms, 100 k-points, bands at 5 k-points): 2.2 to 2.4 min each on 16 vCPUs (AMD EPYC).", "Our DFT code, HSE06 single point (12 atoms, 100 k-points): 90 s on 16 vCPUs (AMD EPYC).", "Our DFT code, r²SCAN single point with band energies (12 atoms, 100 k-points, bands at 4 k-points): 13 s on 4 vCPUs (AMD EPYC).", "Our DFT code, r²SCAN DFPT permittivity and Born charges with their ground state (12 atoms, 45 k-points): 2.7 min on 16 vCPUs (AMD EPYC).", "Our DFT code, HSE06 DFPT permittivity and Born charges with their ground state (12 atoms, 45 k-points): 27 min on 16 vCPUs (AMD EPYC).", "Our DFT code, r²SCAN DFPT Γ-point phonons with their ground state (12 atoms, 45 k-points): 15 min on 16 vCPUs (AMD EPYC).", "pydefect, finite-size charge corrections, 19 runs: 2 to 3 s each on 4 vCPUs, summing to 42 s.", "Its runs, timed or not, include those on the perfect crystal, and any on an element, but not those behind its hull of competing phases."]}}